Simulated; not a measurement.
{"material": "amorphous SiO₂/largely crystalline HfO₂ with an oxide layer of Ag", "family": "dipole layers between amorphous silica and largely crystalline hafnia", "design": {"dopant": "Ag", "codopant": null, "share": 50}, "added_cations_1e14_per_cm2": {"Ag": 7.26}, "method": "Learned potentials made this structure. NEP89 quenched the two films, and PET-MAD relaxed them, and then, with every mass set to 25 u, melted the middle of the stack at 5000 K, held it at 3200 K for 4.5 ps, cooled it to 1400 K in 9 ps and then to 100 K, and relaxed it. r²SCAN at 500 eV (PAW, Γ point, dipole correction) then relaxed it for up to 12 steps, towards 0.12 eV/Å. Atoms tagged 0 stayed where the potentials put them, and those tagged 2 moved as one body. The undoped stacks' and crystalline oxides' values were calculated beforehand in the DFT code, with the same PAW files. A threshold shift is the vacuum step of a blank, which is the same stack with a layer of HfO₂, less this stack's.", "check_against_measurements": "This method missed its check: for six elements, differences between mean shifts were 0.32 V off, where 0.25 was allowed and predicting no change gives 0.44. That supports a large change's direction, and not its size. The other quantities are unchecked. No measured shift was compared for Ag.", "limits": "There is no silicon channel, gate metal or fixed charge, and the layer was put at the interface by hand. The potentials have no explicit long-range electrostatics. PET-MAD's energies favour large dipoles more than r²SCAN's do, so it probably exaggerates differences between layers. The slab's free faces can set its gap. The melt's height is fixed by an assumed volume for each oxide, which the added thickness mostly repeats.", "note": "This is one small glass. Its step scatters from glass to glass by 0.6 to 1.2 V, depending on the layer, so only the mean of many is a prediction. A state's shares are as the DFT code divides it among the atoms, and another division would give other shares.", "zero_of_the_shifts": "The blank only adds HfO₂ to HfO₂, which should shift nothing, yet its vacuum step lies 0.26 ± 0.05 V from that of the stack with no layer, for an unknown cause. So the zero of these shifts is unsure by about that much, and those from the blank were mostly more negative than the measured ones.", "threshold_shift_of_all_cells_V": {"mean": -0.943, "standard_error": 0.082, "cells": 121, "mean_from_the_stack_with_no_layer": -0.669}, "r2SCAN": {"vacuum_step_hafnia_less_silica_eV": -0.395, "slab_gap_eV": 2.008, "highest_filled_state_shares": {"O": 0.45, "Si": 0.01, "Hf": 0.02, "Ag": 0.52}, "lowest_empty_state_shares": {"O": 0.38, "Si": 0.04, "Hf": 0.01, "Ag": 0.57}, "threshold_shift_V": -1.231, "largest_force_left_eV_per_angstrom": 0.06, "dopants": {"Ag": {"effective_coordination_number": 2.67, "oxygen_bond_angstrom": 2.255, "share_of_its_oxygens_on_Si": 0.77, "share_of_its_oxygens_on_Hf": 0.46}}, "Si_O_Si_bridges": 41, "oxygens_on_one_Si": 14, "O_O_bonds": 0}, "structure_from_the_learned_potentials": {"cell_angstrom": [10.5, 10.5, 29.0], "elements": "O Si O O O O O O O O O O O Si Si Si O O Si Si O O O O Si Si O Si Si O Si O Si O O O O Si O Si Si O O O Si O O O O O Si O O O O O O O Si O Si O Si O O Si Si Si Si O O O O Hf O O O Hf O O O Hf O O Hf O O Hf Hf O O Hf O O O O Hf O O O O Hf Hf O Hf O Hf Hf O Hf O O O Hf O O Hf O O Hf O O O Hf Hf O Hf O O O O Hf Hf O O Hf O O O O O Hf O O Ag Ag Ag O Ag Ag Ag O Ag O Ag O", "tags": "100110001110111100110010000011100110110001111101011010011110000111001100121121222111221122211111122121222221211212221121221121112212211221112221111111111111", "positions_angstrom": [[6.804, 8.831, 11.936], [8.002, 7.991, 6.34], [7.133, 3.147, 7.711], [8.034, 6.395, 9.643], [1.275, 6.93, 10.848], [8.863, 3.274, 5.803], [6.727, 7.056, 5.953], [1.797, 2.548, 8.79], [8.581, 7.011, 12.854], [7.851, 3.391, 11.893], [4.683, 5.397, 13.34], [3.029, 1.208, 6.876], [8.774, 9.564, 13.293], [5.747, 10.033, 12.236], [9.496, 3.396, 12.08], [0.049, 5.773, 16.287], [7.755, 9.486, 5.678], [6.931, 1.698, 5.454], [4.752, 4.966, 11.787], [6.662, 9.101, 17.19], [6.109, 5.636, 8.086], [7.339, 0.576, 7.814], [10.295, 2.917, 10.746], [2.779, 5.827, 8.691], [5.842, 5.8, 6.499], [6.678, 1.872, 8.581], [9.803, 2.257, 8.258], [6.895, 0.259, 6.255], [4.648, 8.835, 9.687], [10.394, 6.266, 14.722], [9.318, 5.739, 13.58], [10.271, 7.116, 8.471], [10.006, 3.238, 6.94], [7.755, 8.914, 15.944], [5.2, 3.324, 11.74], [5.298, 10.439, 6.258], [5.847, 5.669, 10.814], [6.608, 2.445, 11.594], [10.113, 4.796, 7.386], [2.876, 5.554, 7.092], [8.895, 7.682, 9.129], [6.955, 1.907, 10.124], [9.677, 2.438, 13.37], [4.886, 10.031, 10.816], [8.363, 8.441, 12.146], [10.178, 9.698, 15.388], [8.03, 8.326, 7.924], [3.311, 5.207, 11.102], [1.516, 6.285, 6.507], [4.099, 2.082, 15.357], [8.648, 9.9, 14.988], [4.183, 9.732, 8.423], [6.337, 1.069, 12.448], [0.881, 2.665, 6.291], [4.234, 6.1, 6.368], [9.018, 8.53, 10.593], [10.098, 6.98, 17.31], [3.57, 7.8, 10.25], [2.63, 6.426, 10.216], [3.01, 3.944, 6.898], [10.464, 6.344, 7.047], [6.355, 4.455, 5.683], [4.367, 0.51, 7.461], [10.028, 4.9, 12.371], [0.656, 0.561, 10.061], [6.432, 6.374, 9.486], [2.219, 2.569, 7.21], [7.271, 3.165, 6.098], [0.361, 2.037, 9.498], [5.928, 7.924, 9.38], [9.401, 7.14, 6.041], [5.075, 1.674, 8.364], [7.056, 3.098, 16.21], [9.302, 10.087, 23.118], [3.87, 9.995, 19.333], [8.985, 2.355, 17.96], [5.802, 8.624, 21.725], [9.489, 6.308, 19.349], [2.302, 0.847, 21.538], [2.303, 3.372, 21.727], [7.553, 0.881, 23.494], [6.034, 6.445, 19.252], [2.016, 1.197, 13.678], [7.952, 0.906, 15.138], [7.551, 7.505, 22.015], [4.051, 6.131, 23.486], [5.599, 1.848, 17.866], [8.921, 2.947, 15.253], [2.303, 10.089, 23.12], [4.053, 8.939, 23.546], [9.3, 0.841, 21.535], [5.529, 0.605, 19.47], [7.346, 1.977, 19.85], [6.152, 7.65, 17.664], [1.382, 9.871, 18.97], [7.712, 7.386, 19.944], [6.996, 3.414, 18.238], [4.053, 0.881, 23.49], [2.303, 8.622, 21.727], [0.42, 1.887, 19.719], [5.803, 6.098, 21.533], [2.382, 1.043, 19.367], [4.052, 2.256, 22.019], [9.302, 3.367, 21.73], [5.802, 4.84, 23.115], [7.549, 3.691, 23.545], [4.051, 7.508, 22.016], [0.34, 3.27, 17.891], [7.551, 8.939, 23.542], [2.484, 8.198, 19.322], [2.164, 2.272, 17.75], [0.554, 3.688, 23.545], [5.542, 10.042, 16.47], [5.803, 10.09, 23.118], [9.304, 8.618, 21.727], [0.55, 6.129, 23.495], [5.834, 1.415, 15.943], [4.212, 7.273, 19.874], [9.306, 6.091, 21.534], [9.101, 0.845, 19.304], [2.297, 6.096, 21.536], [4.053, 3.69, 23.544], [1.509, 5.012, 16.524], [0.581, 9.082, 17.119], [0.552, 7.502, 22.02], [2.138, 7.768, 17.512], [2.136, 1.507, 15.677], [2.042, 10.25, 16.35], [0.553, 8.938, 23.546], [7.552, 6.132, 23.486], [0.29, 2.356, 15.892], [2.302, 4.84, 23.118], [7.551, 2.254, 22.02], [0.598, 7.475, 19.924], [5.391, 4.692, 18.438], [0.553, 2.253, 22.019], [5.802, 3.373, 21.724], [0.158, 4.734, 19.16], [4.069, 2.026, 19.962], [4.855, 9.647, 13.504], [5.805, 0.847, 21.538], [9.302, 4.839, 23.118], [0.55, 0.879, 23.49], [9.572, 4.491, 16.608], [2.578, 9.542, 13.124], [3.603, 2.292, 12.88], [1.017, 9.013, 10.683], [7.823, 5.083, 18.959], [4.756, 7.509, 13.627], [2.834, 0.737, 10.675], [3.37, 4.96, 17.749], [9.566, 9.955, 18.093], [0.164, 0.4, 12.77], [8.372, 4.661, 14.303], [3.085, 5.064, 14.877], [7.03, 10.013, 18.561]]}, "structure_after_r2SCAN": {"cell_angstrom": [10.5, 10.5, 29.0], "elements": "O Si O O O O O O O O O O O Si Si Si O O Si Si O O O O Si Si O Si Si O Si O Si O O O O Si O Si Si O O O Si O O O O O Si O O O O O O O Si O Si O Si O O Si Si Si Si O O O O Hf O O O Hf O O O Hf O O Hf O O Hf Hf O O Hf O O O O Hf O O O O Hf Hf O Hf O Hf Hf O Hf O O O Hf O O Hf O O Hf O O O Hf Hf O Hf O O O O Hf Hf O O Hf O O O O O Hf O O Ag Ag Ag O Ag Ag Ag O Ag O Ag O", "tags": "100110001110111100110010000011100110110001111101011010011110000111001100121121222111221122211111122121222221211212221121221121112212211221112221111111111111", "positions_angstrom": [[6.904, 8.882, 12.059], [8.002, 7.991, 6.34], [7.133, 3.147, 7.711], [8.079, 6.373, 9.607], [1.359, 6.92, 10.864], [8.863, 3.274, 5.803], [6.727, 7.056, 5.953], [1.797, 2.548, 8.79], [8.778, 7.092, 12.793], [8.006, 3.308, 11.921], [4.964, 5.454, 13.273], [3.029, 1.208, 6.876], [9.088, 9.66, 13.066], [5.772, 10.04, 12.241], [9.65, 3.455, 11.979], [0.55, 5.866, 15.958], [7.755, 9.486, 5.678], [6.931, 1.698, 5.454], [4.902, 5.01, 11.74], [7.167, 9.024, 16.785], [6.109, 5.636, 8.086], [7.339, 0.576, 7.814], [10.383, 2.877, 10.669], [2.779, 5.827, 8.691], [5.842, 5.8, 6.499], [6.678, 1.872, 8.581], [9.803, 2.257, 8.258], [6.895, 0.259, 6.255], [4.707, 8.853, 9.673], [10.839, 6.318, 14.389], [9.612, 5.818, 13.385], [10.271, 7.116, 8.471], [10.006, 3.238, 6.94], [8.357, 8.843, 15.648], [5.389, 3.396, 11.639], [5.298, 10.439, 6.258], [5.949, 5.751, 10.787], [6.734, 2.425, 11.587], [10.113, 4.796, 7.386], [2.876, 5.554, 7.092], [8.895, 7.682, 9.129], [7.022, 1.874, 10.111], [10.06, 2.548, 13.236], [5.014, 10.041, 10.77], [8.481, 8.503, 12.091], [10.755, 9.612, 14.98], [8.03, 8.326, 7.924], [3.435, 5.223, 11.101], [1.516, 6.285, 6.507], [4.655, 2.068, 14.999], [9.187, 9.905, 14.746], [4.183, 9.732, 8.423], [6.408, 1.076, 12.477], [0.881, 2.665, 6.291], [4.234, 6.1, 6.368], [9.026, 8.577, 10.516], [10.65, 7.086, 16.97], [3.654, 7.792, 10.231], [2.71, 6.424, 10.219], [3.01, 3.944, 6.898], [10.464, 6.344, 7.047], [6.355, 4.455, 5.683], [4.367, 0.51, 7.461], [10.133, 4.993, 12.077], [0.653, 0.472, 9.913], [6.483, 6.414, 9.443], [2.219, 2.569, 7.21], [7.271, 3.165, 6.098], [0.392, 1.978, 9.441], [5.998, 7.964, 9.344], [9.401, 7.14, 6.041], [5.075, 1.674, 8.364], [7.553, 3.133, 15.928], [9.976, 10.118, 22.725], [4.476, 10.015, 18.932], [9.624, 2.452, 17.562], [6.476, 8.654, 21.332], [10.101, 6.344, 18.996], [2.976, 0.877, 21.145], [2.977, 3.403, 21.333], [8.227, 0.912, 23.101], [6.66, 6.444, 18.885], [2.302, 1.241, 13.38], [8.551, 0.91, 14.987], [8.225, 7.536, 21.621], [4.724, 6.162, 23.093], [6.219, 1.772, 17.52], [9.452, 3.004, 15.125], [2.976, 10.12, 22.726], [4.727, 8.97, 23.153], [9.974, 0.872, 21.142], [6.179, 0.548, 19.117], [8.012, 1.957, 19.46], [6.66, 7.556, 17.219], [1.981, 9.93, 18.596], [8.341, 7.426, 19.539], [7.541, 3.426, 17.934], [4.726, 0.912, 23.096], [2.976, 8.653, 21.334], [1.096, 1.974, 19.335], [6.477, 6.129, 21.14], [3.05, 1.087, 18.987], [4.726, 2.287, 21.626], [9.976, 3.398, 21.337], [6.476, 4.871, 22.722], [8.223, 3.722, 23.152], [4.725, 7.538, 21.623], [1.009, 3.377, 17.551], [8.225, 8.97, 23.148], [3.122, 8.248, 18.944], [2.819, 2.335, 17.379], [1.227, 3.719, 23.152], [6.125, 9.993, 15.981], [6.477, 10.121, 22.725], [9.978, 8.649, 21.334], [1.223, 6.16, 23.102], [6.393, 1.412, 15.598], [4.85, 7.312, 19.481], [9.98, 6.122, 21.141], [9.812, 0.973, 18.932], [2.97, 6.126, 21.143], [4.727, 3.721, 23.151], [2.003, 5.111, 16.245], [1.154, 9.122, 16.801], [1.226, 7.532, 21.627], [2.738, 7.814, 17.138], [2.706, 1.561, 15.334], [2.578, 10.265, 15.935], [1.227, 8.969, 23.153], [8.226, 6.163, 23.093], [0.906, 2.471, 15.596], [2.976, 4.87, 22.725], [8.225, 2.285, 21.627], [1.228, 7.525, 19.529], [5.959, 4.676, 18.148], [1.226, 2.284, 21.626], [6.476, 3.404, 21.331], [0.806, 4.8, 18.846], [4.739, 2.031, 19.575], [4.738, 9.677, 13.384], [6.479, 0.878, 21.144], [9.976, 4.869, 22.725], [1.224, 0.91, 23.097], [10.118, 4.593, 16.352], [2.384, 9.291, 13.498], [3.729, 2.453, 12.595], [1.076, 8.969, 10.595], [8.421, 5.087, 18.63], [4.785, 7.565, 13.652], [2.825, 0.6, 10.836], [3.939, 5.063, 17.495], [10.136, 10.092, 17.673], [0.394, 0.528, 12.454], [8.779, 4.719, 14.187], [3.443, 5.156, 14.695], [7.509, 9.881, 18.16]]}, "run_times": ["melt and quench of 2 cells with the learned potential PET-MAD, 64 runs (156 atoms): 2,082 to 5,046 s each on 4 vCPUs (AMD EPYC, Intel Xeon).", "r²SCAN relaxation, 124 runs (156 atoms): 103 to 966 s each on 16 vCPUs (AMD EPYC, Intel Xeon).", "HSE06 single point, 4 runs (156 atoms): 426 to 676 s each on 16 vCPUs (AMD EPYC, Intel Xeon)."]}